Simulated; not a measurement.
{"formula": "NaMg2AlF8", "space_group": "Cmmm", "property": "effective masses", "method": {"name": "r²SCAN without spin–orbit coupling or phonons, as the bare bands' conductivity masses, averaged over each edge's carriers at 300 K", "program": "The DFT code and BoltzTraP2 26.3.1", "known_error": "We have no test on bands as narrow as its holes', whose masses depend strongly on the functional, and whose real carriers often hop as small polarons, while in our tests the electrons' masses of 12 semiconductors were 8% off HSE06's."}, "notes": ["A carrier's mass is the harmonic mean over directions.", "The distance to the next band is the least at one k-point, among the states within 0.1 eV of the edge.", "Values are capped at 50 mₑ. A heavier mass is only rough, and the interpolation's noise can make it far too light.", "The remaining notes are on the crystal's structure and ground state.", "The gap of a halide in r²SCAN is typically 25 to 35% too narrow, by our tests."], "values": {"electron_mass_mₑ": 0.55, "electron_masses_by_direction_mₑ": {"along c": 0.54, "along a": 0.55, "along b": 0.56}, "electron_density_of_states_mass_mₑ": 0.55, "effective_density_of_conduction_states_at_300_K_per_cm3": 1e+19, "conduction_bottom_at": "Γ", "distance_to_the_next_conduction_band_eV": 3.82, "hole_mass_mₑ": 9.1, "hole_masses_by_direction_mₑ": {"along b": 3.1, "along a": "over 50", "along c": "over 50"}, "hole_density_of_states_mass_mₑ": 18, "effective_density_of_valence_states_at_300_K_per_cm3": 2e+21, "valence_top_at": "Γ", "distance_to_the_next_valence_band_eV": 0.05}, "structure": {"cell": {"a": 6.438, "b": 6.59, "c": 6.225}, "sites": [["Na", "2a", 0, 0, 0], ["Mg", "4l", 0, 0.5, 0.2484], ["Al", "2d", 0, 0, 0.5], ["F", "4i", 0, 0.3181, 0], ["F", "4j", 0, 0.2859, 0.5], ["F", "8o", 0.1958, 0, 0.2953]], "relaxed_in": "r²SCAN", "starting_structure": "a calculated one from the Alexandria database"}, "ground_state": {"method": "r²SCAN", "program": "dft", "energy_above_hull_meV_per_atom": 32, "magnetic_order": "none"}, "notes_on_the_results": {"notes": ["Holes, whose edge lies at Γ: 3.14 mₑ along b, 120 along a and 520 along c, with a harmonic mean of 9.12. Their density-of-states mass, with all bands and valleys, is 18.3 mₑ. At the edge's own wavevector, the next band lies 0.20 eV lower. Among the states within 0.1 eV of the edge, that vertical distance falls to about 0.05 eV."]}, "run_times": {"this_property": ["r²SCAN single point with band energies, 2 runs (12 atoms, 72 k-points): 9 s (bands at 80 k-points) and 22 s (bands at 86 k-points) on 4 vCPUs (Intel Xeon).", "r²SCAN single point with band energies, 3 runs (12 atoms, 72 k-points): from 6 s (bands at 320 k-points) to 10 s (bands at 208 k-points) on 16 vCPUs (Intel Xeon), summing to 23 s.", "BoltzTraP2, band interpolation and Boltzmann transport (12 atoms, 5 bands, 346 irreducible k-points): 6 s on 4 vCPUs (Intel Xeon).", "Together these used 8.6 vCPU-minutes."]}}